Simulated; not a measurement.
{"formula": "CeZnIn", "space_group": "P6_3/mmc", "property": "magnetic moments under pressure", "method": {"name": "r²SCAN, from cells of slightly less and more volume with the shape and atoms relaxed, at 0 K", "program": "dft", "known_error": "In our tests of r²SCAN on three strongly magnetic metals, the net moment's fall with pressure was within 12% of the measured one in two of them, but three times too small in YFe₂, and in 29 crystals whose d ln m/d ln V was 1 or more, another meta-GGA found no magnetic order in half, and typically differed by a factor of two in the rest."}, "notes": ["The remaining notes are on the crystal's structure and ground state.", "A real form can lie above another if it is made at high pressure or temperature. DFT can also misrank two forms, as r²SCAN puts rutile above anatase, and hcp Co above bcc.", "r²SCAN leaves the 4f electron of trivalent Ce at the Fermi level, which can make an insulator a metal. A partly filled 4f shell has several states in r²SCAN, and a calculation can end in one that is up to 0.1 eV per atom above the lowest.", "r²SCAN can give a metal moments that are too large, or that the real one lacks, and can choose the wrong order."], "caution": "Some of these results are doubtful; see the notes after them.", "values": {"log_moment_slope_with_log_volume": -0.11, "hydrostatic_bulk_modulus_GPa": 52.9}, "structure": {"cell": {"a": 4.74, "c": 7.672}, "sites": [["Ce", "2a", 0, 0, 0], ["Zn", "2c", "1/3", "2/3", 0.25], ["In", "2d", "1/3", "2/3", 0.75]], "relaxed_in": "r²SCAN", "starting_structure": "a calculated one from the Materials Project"}, "ground_state": {"method": "r²SCAN", "program": "dft", "energy_above_hull_meV_per_atom": 37, "magnetic_order": "antiferromagnetic"}, "notes_on_the_results": {"notes": ["With 2% less and more volume (steps of 0.02 in ln V), and the shape and atoms relaxed, in the same magnetic order, the pressure changes by +1.10 and −1.02 GPa, which is a bulk modulus of 52.9 GPa. Each 1% of volume changes a by 0.17% and c by 0.65%.", "The integral of the spin density's size, which is 0.48 μB per atom, changes by +0.17% when squeezed and by −0.25% when stretched, so d ln m/d ln V is −0.11.", "Its elastic constants didn't settle whether the structure is mechanically stable, and these results are for it with its symmetry kept.", "The remaining notes are on the crystal's structure and ground state.", "The crystal lies 37 meV per atom above another structure of this formula, one from OQMD in space group P6_3mc."]}, "run_times": {"this_property": ["r²SCAN relaxation in a fixed cell, 6 runs (12 atoms, 320 k-points, spin-polarised): from 94 s (1 step) to 3.1 min (3 steps) on 16 vCPUs (AMD EPYC), summing to 14 min."]}}